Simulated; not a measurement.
{"formula": "Ta2NiS5", "space_group": "Cmcm", "property": "relaxed structure and ground state", "method": {"name": "r²SCAN", "program": "ABINIT 10.8.3", "in_general": "The crystal is relaxed with density functional theory in ABINIT, a plane-wave PAW code, using r²SCAN, a meta-GGA functional, with spin. DFT starts from a learned potential's guess (PET-MAD or PET-OMat) where that lies near the starting structure, and from the starting structure too where the guess goes far. A few collinear magnetic orders are tried wherever a moment survives, and the relaxation keeps the starting symmetry unless such an order lowers it. All this is at 0 K, for perfectly ordered crystals, without zero-point energy, spin–orbit coupling, a Hubbard U or long-range dispersion forces. ABINIT's PAW files are the JTH set, which was made with PBE."}, "values": {"volume_Å3_per_atom": 20.86, "density_g_per_cm3": 5.78, "formation_energy_eV_per_atom": -1.072, "band_gap_eV": 0.0, "magnetic_order": "none"}, "structure": {"cell": {"a": 3.438, "b": 12.793, "c": 15.181}, "sites": [["Ni", "4c", 0, 0.1999, 0.25], ["Ta", "8f", 0, 0.2778, 0.6093], ["S", "4c", 0, 0.8136, 0.25], ["S", "8f", 0, 0.0921, 0.1359], ["S", "8f", 0, 0.3452, 0.05]], "relaxed_in": "r²SCAN", "starting_structure": "a calculated one from the Materials Project", "before_relaxation": {"space_group": "Cmcm", "cell": {"a": 3.43, "b": 12.67, "c": 15.162}, "sites": [["Ni", "4c", 0, 0.1992, 0.25], ["Ta", "8f", 0, 0.2782, 0.609], ["S", "4c", 0, 0.8138, 0.25], ["S", "8f", 0, 0.0904, 0.1361], ["S", "8f", 0, 0.3467, 0.0501]]}}, "notes_on_the_results": {"notes": ["Relaxed Ta₂NiS₅: space group Cmcm, 16 atoms in the primitive cell, 20.86 Å³ per atom, 5.78 g/cm³", "Neighbours: Ni has 4 S (2 at 2.21 and 2 at 2.25 Å) and 4 Ta at 2.76 Å [NiS₄ tetrahedron, angles 99 to 114°]. Ta has 6 S at 2.43 to 2.57 Å and 2 Ni at 2.76 Å [TaS₆ octahedron, angles 83 to 101°]. S1 has 2 Ni at 2.25 Å and 2 Ta at 2.44 Å. S2 has 1 Ni at 2.21 Å and 2 Ta at 2.43 Å. S3 has 3 Ta (2 at 2.50 and 1 at 2.57 Å). The shortest Ni–Ni distance is 3.44 Å and Ta–Ta 3.44 Å.", "The strongest bonds, judged by their lengths, form layers, and the shortest contact between those is S–S at 3.83 Å.", "Formation energy: −1.072 eV per atom, from ferromagnetic fcc Ni (space group Fm-3m), bcc Ta (space group Im-3m) and orthorhombic S₈ (space group Fddd).", "Magnetism: no moments. No lower state came from starting with parallel or opposed spins.", "Band gap (r²SCAN): none, or under 0.05 eV, as the valence and conduction bands touch or nearly do. They are at most 0.03 eV apart, and the search goes no further. The density of states at the Fermi level, averaged over about 0.1 eV, is 0.07 per eV per atom."]}, "run_times": {"this_calculation": ["ABINIT, r²SCAN single point, 10 runs (light settings): from 9.4 min (16 atoms, 96 k-points) to 88 min (32 atoms, 40 k-points, spin-polarised) on 16 vCPUs (AMD EPYC), summing to 7.9 h.", "The learned potential PET-OMat, finite-difference Hessian to precondition DFT's relaxation, 2 runs (16 atoms): 10 to 14 s each on 4 vCPUs.", "ABINIT, r²SCAN relaxation, 2 runs (16 atoms): 1.9 h (54 k-points, 7 steps) and 2.2 h (160 k-points, 3 steps) on 16 vCPUs.", "ABINIT, r²SCAN single point with band energies (16 atoms, 160 k-points, bands at 366 k-points): 8.0 h on 16 vCPUs (AMD EPYC).", "Together these used 319 vCPU-hours."]}}